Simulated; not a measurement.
{"subject": "Diffusion of Cl in place of Si, with one Si vacancy, along the (111) twin boundary of NiSi (MnP type)", "series": ["Vacancies, alone or with a guest, diffusing along the (111) twin boundary of NiSi (MnP type), in which the moving element changes", "Diffusion of Cl in place of Si, with one Si vacancy, along grain boundaries of NiSi (MnP type), in which the boundary changes"], "method": "Plane-wave PAW r²SCAN, at a cutoff of 480 eV, with no spin–orbit coupling, zero-point energy, tunnelling or entropy. The periodic cell has 240 sites and one defect, 10.1 Å from its images. Its size is fixed, as are the atoms at its second boundary, 12.7 Å away. The perfect crystal's cell has 96 sites, and meshes that are about as dense. A learned potential proposed the defect's forms and the hops between them, some of several atoms at once, within about 4.5 Å of the boundary. An optimiser of ours then relaxed on r²SCAN's forces the forms that might be lowest, and the forms and saddles of the lowest routes, aiming at 0.03 eV/Å, on 4 k-points and with a Gaussian smearing of 0.25 eV. Those runs had no spin. It passed by those of the host's hops that the potential, corrected by the case's DFT results, put about 0.3 eV or more under their route's top. Hops in which atoms pass from site to site in a ring round the cell, or that take an antisite about half its width from the rest of the defect, were left out. Each relaxed hop was traced from end to end, in steps that move no atom by more than about 1 Å, so a short one may have no points but its ends and its top. No frequencies were calculated. Each energy is a single point on 21 k-points, with a search for lower electronic states, extrapolated from a smearing of 0.15 eV. There the program solves a few k-points and interpolates to the rest, and the search's trials take a coarser mesh. The other methods are such single points on r²SCAN's deciding structures, on 21 k-points, scaled to their own volume of NiSi: PBEsol (390 eV, lengths × 0.9978) and RPBE (390 eV, lengths × 1.0162). Lengths, charges and moments are r²SCAN's. A route is a chain of hops that carries Cl on without end, at least partly along the named direction, and its migration barrier is its highest point over that defect's lowest form. A guest and its vacancy or extra atom travel together, within about half the cell's width, so routes on which they part are left out. Of the host's atoms only Si was sent from site to site, so forms and routes with antisites weren't sought, though any that turned up count. They could raise or lower the barrier. Each migration barrier counts from the lowest state in its own cell, so where the boundary binds the mover it can have a higher one than the crystal and still carry more.", "known_errors": "In random cases without a gap, a second search, twice as hard and on another potential, changed the easiest direction's value by 0.03 eV on average (2% of the mean value), and by over 0.1 eV in 4 of 32, and the other direction's by 0.02 eV on average (1% of the mean value), and by over 0.1 eV in 3 of 32. In tests, mostly of metals' grain boundaries, a new search in a cell of about twice the area changed the easiest direction's value by 0.15 eV on average (8% of the mean value), and by over 0.1 eV in 7 of 12, and the other direction's by 0.13 eV on average (6% of the mean value), and by over 0.1 eV in 3 of 11. One ordered boundary or interface at 0 K isn't a real one, which is more disordered and has many routes. ", "lab_check": "Too few measurements could be compared to pass or fail our migration barriers in conducting compounds. The mean error of r²SCAN was 1.56 eV for 3 loosely measured activation energies of guests in films of TiN (205% of their size, with all of ours too high). Such measurements disagree widely, and a film may have open gaps between its grains.", "clean_boundary": {"method": "r²SCAN", "crystal": "MnP type", "disorientation_deg": 83.43, "energy_J_m2": 0.748, "excess_volume_A": 0.21, "work_of_separation_J_m2": 3.09, "roomiest_hole_radius_A": 2.15, "roomiest_hole_radius_in_the_bulk_A": 1.93, "repeat_in_coincidence_cells": 1, "found_by": "A search of 1,863 trials on interatomic potentials, ranked by the learned PET-MAD, varied the grains' slide, the boundary's number of atoms and its repeat, at the crystal's composition. r²SCAN relaxed the lowest candidates, and this is the lowest of those that ended soundly, or the simplest that ties with it.", "parted_faces": "That work of separation is to the faces that its cut leaves. "}, "doubts": ["At the boundary a lone Si vacancy's lowest route passes through antisites in r²SCAN. Those weren't sought systematically beside the guest, so the guest's barrier may be too high, and its values don't compare with that vacancy's."], "in_the_perfect_crystal": [{"defect": "Cl in place of Si, with one Si vacancy", "searched": {"PET-MAD": {"starts": 53, "forms": 23, "paths": 134}, "r²SCAN": {"forms": 4, "paths": 4, "further_tops_looked_at": 3}}, "forms": [{"form": "A", "Cl": {"neighbours_A": {"Ni": [2.23, 2.27, 2.31, 2.4]}, "next_atom_beyond_those_A": 2.67, "Voronoi_volume_A3": 14.7, "from_the_nearest_Si_site_A": 0.37, "Bader_charge_e": -0.56}, "emptiest_Si_site_before_it_was_emptied": {"neighbours_A": {"Ni": [2.26, 2.31, 2.31, 2.36, 2.39, 2.39], "Si": [2.65, 2.65]}, "next_atom_beyond_those_A": 3.16, "Voronoi_volume_A3": 12.3}, "nearest_atom_to_that_site_now_A": 2.27, "Cl_to_that_A": 2.32, "over_the_lowest_form_eV": {"r²SCAN": 0.0}}, {"form": "B", "Cl": {"neighbours_A": {"Ni": [2.22, 2.26, 2.32, 2.5, 2.53, 2.6], "Si": [2.75]}, "next_atom_beyond_those_A": 2.96, "Voronoi_volume_A3": 13.5, "from_the_nearest_Si_site_A": 0.24, "Bader_charge_e": -0.57}, "emptiest_Si_site_before_it_was_emptied": {"neighbours_A": {"Ni": [2.26, 2.31, 2.31, 2.36, 2.39, 2.39], "Si": [2.65, 2.65]}, "next_atom_beyond_those_A": 3.16, "Voronoi_volume_A3": 12.3}, "nearest_atom_to_that_site_now_A": 2.27, "Cl_to_that_A": 3.16, "over_the_lowest_form_eV": {"r²SCAN": 0.61}}, {"form": "C", "Cl": {"neighbours_A": {"Ni": [2.11], "Si": [2.2]}, "next_atom_beyond_those_A": 2.65, "Voronoi_volume_A3": 18.4, "from_the_nearest_Si_site_A": 1.76, "Bader_charge_e": -0.74}, "emptiest_Si_site_before_it_was_emptied": {"neighbours_A": {"Ni": [2.26, 2.31, 2.31, 2.36, 2.39, 2.39], "Si": [2.65, 2.65]}, "next_atom_beyond_those_A": 3.16, "Voronoi_volume_A3": 12.3}, "nearest_atom_to_that_site_now_A": 1.78, "Cl_to_that_A": 1.78, "host_atoms_well_off_their_sites": 1, "over_the_lowest_form_eV": {"r²SCAN": 1.32}}], "main_hops": [{"hop": 1, "between_forms": ["B", "C"], "atoms_that_move_A": [["Ni", 1.71], ["Cl", 1.62]], "Cl_at_the_top": {"neighbours_A": {"Ni": [2.12, 2.27], "Si": [2.23]}, "next_atom_beyond_those_A": 2.72, "Voronoi_volume_A3": 17.4, "Bader_charge_e": -0.69}, "top_over_its_two_ends_eV": {"r²SCAN": [0.84, 0.13]}, "top_over_the_lowest_form_eV": {"r²SCAN": 1.45}}], "lowest_route_in_any_direction": {"hops_in_a_repeat": 10, "repeat_A": 3.34, "highest_hop": 1, "migration_barrier_eV": {"r²SCAN": 1.45, "PBEsol": 1.47, "RPBE": 1.27}}}], "at_the_boundary": [{"defect": "Cl in place of Si, with one Si vacancy", "searched": {"PET-MAD": {"starts": 242, "forms": 278, "paths": 1044}, "r²SCAN": {"forms": 31, "paths": 22, "further_tops_looked_at": 13}}, "forms": [{"form": "A", "Cl": {"height_A": 0.0, "neighbours_A": {"Ni": [2.29, 2.29, 2.42, 2.42, 2.42]}, "next_atom_beyond_those_A": 3.33, "Voronoi_volume_A3": 16.1, "from_the_nearest_Si_site_A": 1.48}, "emptiest_Si_site_before_it_was_emptied": {"height_A": 1.33, "neighbours_A": {"Ni": [2.24, 2.28, 2.3, 2.36, 2.38], "Si": [2.65, 2.65, 2.67]}, "next_atom_beyond_those_A": 3.18, "Voronoi_volume_A3": 13.1}, "nearest_atom_to_that_site_now_A": 1.48, "Cl_to_that_A": 1.48, "over_the_lowest_form_eV": {"r²SCAN": 0.0}}, {"form": "B", "Cl": {"height_A": 1.15, "neighbours_A": {"Ni": [2.16, 2.24, 2.58, 2.61], "Si": [2.28]}, "next_atom_beyond_those_A": 3.04, "Voronoi_volume_A3": 15.4, "from_the_nearest_Si_site_A": 0.65}, "emptiest_Si_site_before_it_was_emptied": {"height_A": 1.65, "neighbours_A": {"Ni": [2.32, 2.32, 2.33, 2.37, 2.37, 2.4], "Si": [2.55, 2.68]}, "next_atom_beyond_those_A": 3.18, "Voronoi_volume_A3": 12.5}, "nearest_atom_to_that_site_now_A": 1.92, "Cl_to_that_A": 1.92, "over_the_lowest_form_eV": {"r²SCAN": 1.49}}, {"form": "C", "Cl": {"height_A": 0.87, "neighbours_A": {"Ni": [2.18, 2.22, 2.36], "Si": [2.59]}, "next_atom_beyond_those_A": 2.77, "Voronoi_volume_A3": 15.8, "from_the_nearest_Si_site_A": 0.7}, "emptiest_Si_site_before_it_was_emptied": {"height_A": 1.65, "neighbours_A": {"Ni": [2.32, 2.32, 2.33, 2.37, 2.37, 2.4], "Si": [2.55, 2.68]}, "next_atom_beyond_those_A": 3.18, "Voronoi_volume_A3": 12.5}, "nearest_atom_to_that_site_now_A": 1.67, "Cl_to_that_A": 4.03, "host_atoms_well_off_their_sites": 2, "over_the_lowest_form_eV": {"r²SCAN": 2.44}}], "main_hops": [{"hop": 1, "between_forms": ["one that isn't listed", "one that isn't listed"], "atoms_that_move_A": [["Cl", 3.04], ["Si", 1.07]], "Cl_at_the_top": {"height_A": 0.88, "neighbours_A": {"Ni": [2.06, 2.18, 2.59], "Si": [2.37]}, "next_atom_beyond_those_A": 2.71, "Voronoi_volume_A3": 15.5}, "top_over_the_lowest_form_eV": {"r²SCAN": 2.85}}, {"hop": 2, "between_forms": ["one that isn't listed", "one that isn't listed"], "atoms_that_move_A": [["Si", 2.54]], "Si_at_the_top": {"height_A": 0.95, "neighbours_A": {"Ni": [2.18, 2.2, 2.36], "Si": [2.56, 2.63]}, "next_atom_beyond_those_A": 2.74, "Voronoi_volume_A3": 15.5}, "top_over_the_lowest_form_eV": {"r²SCAN": 2.87}}, {"hop": 3, "between_forms": ["one that isn't listed", "one that isn't listed"], "atoms_that_move_A": [["Si", 3.15], ["Si", 0.9]], "Si_at_the_top": {"height_A": 1.34, "neighbours_A": {"Ni": [2.13, 2.16, 2.34, 2.53, 2.72], "Si": [2.62, 2.64]}, "next_atom_beyond_those_A": 3.0, "Voronoi_volume_A3": 14.1}, "top_over_the_lowest_form_eV": {"r²SCAN": 2.91}}, {"hop": 4, "between_forms": ["C", "B"], "atoms_that_move_A": [["Si", 2.0], ["Si", 1.34], ["Cl", 1.32]], "Cl_at_the_top": {"height_A": 0.87, "neighbours_A": {"Ni": [2.31, 2.41, 2.49, 2.49, 2.52]}, "next_atom_beyond_those_A": 2.93, "Voronoi_volume_A3": 16.4}, "top_over_its_two_ends_eV": {"r²SCAN": [0.51, 1.46]}, "top_over_the_lowest_form_eV": {"r²SCAN": 2.95}}], "lowest_route_along_[1-10]": {"hops_in_a_repeat": 19, "repeat_A": {"[1-10]": 4.28, "normal to [1-10]": 6.23}, "highest_hop": 4, "migration_barrier_eV": {"r²SCAN": 2.95, "PBEsol": 3.03, "RPBE": 2.59}}, "lowest_route_along_the_normal_to_[1-10]": {"hops_in_a_repeat": 19, "repeat_A": {"[1-10]": 4.28, "normal to [1-10]": 6.23}, "highest_hop": 4, "migration_barrier_eV": {"r²SCAN": 2.95, "PBEsol": 3.03, "RPBE": 2.59}}}], "result": {"in the perfect crystal": {"migration_barrier_eV": {"r²SCAN": 1.45, "PBEsol": 1.47, "RPBE": 1.27}}, "along [1-10]": {"migration_barrier_eV": {"r²SCAN": 2.95, "PBEsol": 3.03, "RPBE": 2.59}}, "along the normal to [1-10]": {"migration_barrier_eV": {"r²SCAN": 2.95, "PBEsol": 3.03, "RPBE": 2.59}}, "segregation_energy_eV_negative_if_bound": {"r²SCAN": -1.74, "PBEsol": -1.68, "RPBE": -1.53}, "easiest_top_over_the_lowest_state_in_the_perfect_crystal_eV": {"r²SCAN": 1.21, "PBEsol": 1.34, "RPBE": 1.06}, "easiest_direction_less_the_perfect_crystal_eV": {"r²SCAN": 1.5, "PBEsol": 1.56, "RPBE": 1.32}, "agreement": "The methods agree on the sign. In r²SCAN, PBEsol and RPBE the migration barrier is higher along the boundary. They span 0.24 eV, or 15% of the largest.", "with_the_segregation_energy_counted": {"about": "That difference plus the segregation energy is the change in the activation energy of the flux that this defect carries, while it's dilute and in equilibrium with the perfect crystal. A strongly bound one soon fills its sites, and then gains less. Another defect may carry more.", "easiest_direction_less_the_perfect_crystal_eV": {"r²SCAN": -0.24, "PBEsol": -0.12, "RPBE": -0.21}, "agreement": "The methods agree on the sign. In r²SCAN, PBEsol and RPBE that flux has a lower activation energy along the boundary. They span 0.12 eV, or 50% of the largest."}, "log10_rates": {"about": "The common logarithm of (kT/h) exp(−E/kT), per second, with that migration barrier as E. The prefactor is assumed, and entropies and correlation are left out, so it may be off by a few powers of ten. It's for a defect that is already there.", "at_100_C": {"easiest direction": {"r²SCAN": -27.0, "PBEsol": -28.0, "RPBE": -22.1, "spread": 5.9}, "perfect crystal": {"r²SCAN": -6.7, "PBEsol": -7.0, "RPBE": -4.3, "spread": 2.7}}, "at_400_C": {"easiest direction": {"r²SCAN": -8.9, "PBEsol": -9.5, "RPBE": -6.2, "spread": 3.3}, "perfect crystal": {"r²SCAN": 2.3, "PBEsol": 2.1, "RPBE": 3.6, "spread": 1.5}}}}, "structures": {"of": "Cl in place of Si, with one Si vacancy, at the boundary, relaxed in r²SCAN", "cell_A": [[10.3848, 6.2326, 0.0], [-7.9396, 6.2326, 0.0], [0.0, 0.0, 25.4229]], "boundary_at_z_A": 12.71, "symbols": "Ni Ni Ni Ni Ni Ni Ni Ni Ni Ni Ni Ni Ni Ni Ni Ni Ni Ni Si Si Si Si Si Si Si Si Si Si Si Si Si Si Si Si Si Si Si Si Si Si Si Si Ni Ni Ni Ni Ni Ni Ni Ni Ni Ni Ni Ni Ni Ni Ni Ni Ni Ni Ni Ni Ni Ni Ni Ni Ni Ni Ni Ni Ni Ni Ni Ni Ni Ni Ni Ni Ni Ni Ni Ni Ni Ni Ni Ni Ni Ni Ni Ni Ni Ni Ni Ni Ni Ni Ni Ni Ni Ni Ni Ni Ni Ni Ni Ni Ni Ni Ni Ni Ni Ni Ni Ni Ni Ni Ni Ni Ni Ni Ni Ni Ni Ni Ni Ni Ni Ni Ni Ni Ni Ni Ni Ni Ni Ni Ni Ni Ni Ni Ni Ni Ni Ni Si Si Si Si Si Si Si Si Si Si Si Si Si Si Si Si Si Si Si Si Si Si Si Si Si Si Si Si Si Si Si Si Si Si Si Si Si Si Si Si Si Si Si Si Si Si Si Si Si Si Si Si Si Si Si Si Si Si Si Si Si Si Si Si Si Si Si Si Si Si Si Si Si Si Si Si Si Si Si Si Si Si Si Si Si Si Si Si Si Si Si Si Si Si Cl", "lowest_form_A": [[-0.79, 5.01, 0.0], [0.1, 1.31, 0.0], [2.18, 2.55, 1.3], [1.4, 5.04, 1.55], [1.4, 5.04, 23.87], [2.18, 2.55, 24.12], [-2.62, 11.25, 0.0], [-1.73, 7.55, 0.0], [0.35, 8.78, 1.3], [-0.43, 11.27, 1.55], [-0.43, 11.27, 23.87], [0.35, 8.78, 24.12], [3.48, 11.25, 0.0], [4.38, 7.55, 0.0], [6.46, 8.78, 1.3], [5.68, 11.27, 1.55], [5.68, 11.27, 23.87], [6.46, 8.78, 24.12], [3.91, 1.01, 1.13], [-0.04, 3.24, 1.3], [3.63, 4.26, 1.33], [1.5, 0.35, 1.65], [1.5, 0.35, 23.77], [3.63, 4.26, 24.09], [-0.04, 3.24, 24.12], [3.91, 1.01, 24.29], [2.08, 7.24, 1.13], [-1.87, 9.48, 1.3], [1.79, 10.5, 1.33], [-0.33, 6.58, 1.65], [-0.33, 6.58, 23.77], [1.79, 10.5, 24.09], [-1.87, 9.48, 24.12], [2.08, 7.24, 24.29], [8.19, 7.24, 1.13], [4.24, 9.48, 1.3], [7.9, 10.5, 1.33], [5.78, 6.58, 1.65], [5.78, 6.58, 23.77], [7.9, 10.5, 24.09], [4.24, 9.48, 24.12], [8.19, 7.24, 24.29], [5.38, 0.01, 2.49], [4.41, 2.53, 2.76], [0.42, 3.69, 3.68], [1.42, 0.01, 4.01], [3.54, 1.25, 5.0], [2.56, 3.74, 5.24], [-1.4, 4.96, 6.17], [5.68, 1.26, 6.54], [1.71, 2.48, 7.46], [0.74, 4.99, 7.7], [2.85, 6.19, 8.72], [3.84, 2.53, 9.05], [-0.15, 3.74, 9.9], [-1.12, 6.24, 10.24], [2.93, 1.13, 11.14], [2.09, 3.68, 11.39], [5.1, 1.21, 12.71], [4.19, 4.89, 12.71], [2.09, 3.68, 14.03], [2.93, 1.13, 14.28], [-1.12, 6.24, 15.19], [-0.15, 3.74, 15.52], [3.84, 2.53, 16.37], [2.85, 6.19, 16.7], [0.74, 4.99, 17.73], [1.71, 2.48, 17.96], [5.68, 1.26, 18.89], [-1.4, 4.96, 19.25], [2.57, 3.74, 20.18], [3.54, 1.25, 20.42], [1.42, 0.01, 21.42], [0.42, 3.69, 21.75], [4.41, 2.53, 22.66], [5.38, 0.01, 22.94], [3.55, 6.25, 2.49], [2.58, 8.76, 2.76], [-1.41, 9.93, 3.68], [-0.42, 6.24, 4.0], [1.72, 7.48, 4.99], [0.73, 9.98, 5.25], [-3.23, 11.19, 6.18], [3.85, 7.49, 6.54], [-0.12, 8.72, 7.48], [-1.1, 11.21, 7.73], [1.04, 12.45, 8.7], [2.03, 8.75, 9.04], [-1.94, 9.94, 9.95], [-2.93, 12.41, 10.25], [1.06, 7.4, 11.16], [0.32, 9.9, 11.41], [3.27, 7.42, 12.71], [2.39, 11.14, 12.71], [0.32, 9.9, 14.02], [1.06, 7.39, 14.27], [-2.93, 12.41, 15.17], [-1.94, 9.94, 15.48], [2.03, 8.75, 16.38], [1.04, 12.44, 16.72], [-1.1, 11.21, 17.69], [-0.12, 8.72, 17.95], [3.85, 7.49, 18.88], [-3.23, 11.19, 19.24], [0.73, 9.98, 20.18], [1.72, 7.48, 20.43], [-0.42, 6.24, 21.42], [-1.41, 9.93, 21.75], [2.58, 8.76, 22.66], [3.55, 6.25, 22.94], [9.66, 6.25, 2.49], [8.69, 8.76, 2.76], [4.7, 9.93, 3.68], [5.69, 6.24, 4.0], [7.82, 7.48, 5.0], [6.84, 9.97, 5.25], [2.88, 11.19, 6.18], [9.96, 7.5, 6.56], [5.98, 8.71, 7.49], [5.01, 11.22, 7.73], [7.13, 12.45, 8.7], [8.14, 8.76, 9.04], [4.18, 9.88, 9.94], [3.17, 12.37, 10.18], [7.19, 7.42, 11.18], [6.43, 9.89, 11.41], [9.4, 7.42, 12.71], [8.47, 11.14, 12.71], [6.43, 9.88, 14.01], [7.19, 7.42, 14.24], [3.17, 12.37, 15.24], [4.18, 9.88, 15.48], [8.14, 8.76, 16.38], [7.13, 12.45, 16.72], [5.01, 11.22, 17.69], [5.99, 8.71, 17.93], [9.96, 7.5, 18.86], [2.88, 11.19, 19.24], [6.84, 9.97, 20.17], [7.82, 7.48, 20.42], [5.69, 6.24, 21.42], [4.7, 9.93, 21.74], [8.69, 8.76, 22.66], [9.66, 6.25, 22.93], [2.13, 2.18, 3.5], [1.82, 5.48, 3.81], [4.28, 4.5, 3.89], [-0.31, 1.53, 4.26], [0.3, 3.43, 5.96], [1.82, 0.5, 6.33], [2.45, 5.73, 6.39], [3.96, 2.79, 6.76], [4.58, 4.68, 8.47], [0.03, 1.72, 8.92], [2.44, 0.76, 8.94], [2.1, 4.02, 9.21], [2.78, 5.84, 11.06], [4.35, 2.97, 11.39], [0.34, 5.19, 11.57], [0.34, 5.19, 13.86], [4.35, 2.97, 14.03], [2.78, 5.84, 14.36], [2.1, 4.01, 16.21], [2.44, 0.76, 16.48], [0.03, 1.72, 16.5], [4.58, 4.68, 16.95], [3.96, 2.79, 18.66], [2.45, 5.73, 19.03], [1.82, 0.49, 19.09], [0.3, 3.43, 19.46], [-0.31, 1.53, 21.16], [4.28, 4.5, 21.53], [1.82, 5.48, 21.61], [2.13, 2.17, 21.92], [0.3, 8.41, 3.5], [-0.02, 11.72, 3.82], [2.45, 10.73, 3.89], [-2.14, 7.77, 4.25], [-1.52, 9.66, 5.96], [-0.01, 6.73, 6.31], [0.62, 11.97, 6.4], [2.14, 9.02, 6.76], [2.77, 10.9, 8.47], [-1.84, 7.96, 8.82], [0.62, 6.97, 8.9], [0.33, 10.29, 9.21], [1.0, 12.12, 11.06], [-1.15, 8.21, 11.38], [2.52, 9.19, 11.41], [-1.41, 11.45, 11.58], [-1.41, 11.44, 13.84], [2.52, 9.19, 14.01], [-1.15, 8.21, 14.04], [1.0, 12.12, 14.36], [0.33, 10.29, 16.21], [0.62, 6.97, 16.52], [-1.84, 7.96, 16.6], [2.77, 10.9, 16.95], [2.14, 9.02, 18.67], [0.62, 11.97, 19.02], [-0.01, 6.73, 19.11], [-1.52, 9.66, 19.46], [-2.14, 7.77, 21.17], [2.45, 10.73, 21.53], [-0.01, 11.72, 21.61], [0.3, 8.41, 21.92], [6.41, 8.41, 3.51], [6.09, 11.72, 3.81], [8.56, 10.73, 3.89], [3.97, 7.77, 4.25], [4.59, 9.66, 5.97], [6.1, 6.73, 6.33], [6.72, 11.96, 6.4], [8.24, 9.02, 6.76], [8.86, 10.94, 8.46], [4.28, 7.91, 8.83], [6.75, 6.97, 8.93], [6.44, 10.29, 9.21], [7.07, 12.1, 11.06], [4.97, 8.18, 11.38], [8.68, 9.19, 11.41], [4.65, 11.41, 11.56], [4.65, 11.41, 13.86], [8.68, 9.19, 14.02], [4.97, 8.18, 14.04], [7.07, 12.1, 14.36], [6.44, 10.28, 16.21], [6.75, 6.97, 16.5], [4.28, 7.91, 16.59], [8.86, 10.94, 16.97], [8.24, 9.02, 18.66], [6.72, 11.96, 19.02], [6.1, 6.72, 19.1], [4.59, 9.66, 19.45], [3.97, 7.77, 21.17], [8.56, 10.73, 21.53], [6.09, 11.71, 21.61], [6.41, 8.41, 21.92], [1.3, 1.98, 12.71]], "top_of_the_easiest_route_A": [[-0.79, 5.01, 0.0], [0.1, 1.31, 0.0], [2.18, 2.55, 1.3], [1.4, 5.04, 1.55], [1.4, 5.04, 23.87], [2.18, 2.55, 24.12], [-2.62, 11.25, 0.0], [-1.73, 7.55, 0.0], [0.35, 8.78, 1.3], [-0.43, 11.27, 1.55], [-0.43, 11.27, 23.87], [0.35, 8.78, 24.12], [3.48, 11.25, 0.0], [4.38, 7.55, 0.0], [6.46, 8.78, 1.3], [5.68, 11.27, 1.55], [5.68, 11.27, 23.87], [6.46, 8.78, 24.12], [3.91, 1.01, 1.13], [-0.04, 3.24, 1.3], [3.63, 4.26, 1.33], [1.5, 0.35, 1.65], [1.5, 0.35, 23.77], [3.63, 4.26, 24.09], [-0.04, 3.24, 24.12], [3.91, 1.01, 24.29], [2.08, 7.24, 1.13], [-1.87, 9.48, 1.3], [1.79, 10.5, 1.33], [-0.33, 6.58, 1.65], [-0.33, 6.58, 23.77], [1.79, 10.5, 24.09], [-1.87, 9.48, 24.12], [2.08, 7.24, 24.29], [8.19, 7.24, 1.13], [4.24, 9.48, 1.3], [7.9, 10.5, 1.33], [5.78, 6.58, 1.65], [5.78, 6.58, 23.77], [7.9, 10.5, 24.09], [4.24, 9.48, 24.12], [8.19, 7.24, 24.29], [5.39, 0.02, 2.48], [4.41, 2.53, 2.76], [0.42, 3.7, 3.69], [1.42, 0.02, 4.0], [3.56, 1.25, 4.98], [2.57, 3.75, 5.24], [-1.38, 4.98, 6.18], [5.69, 1.27, 6.53], [1.74, 2.52, 7.5], [0.75, 4.99, 7.79], [2.83, 6.2, 8.69], [3.91, 2.5, 9.0], [-0.07, 3.69, 9.98], [-1.07, 6.27, 10.2], [2.9, 1.16, 11.14], [2.17, 3.7, 11.62], [5.12, 1.17, 12.67], [4.45, 4.8, 12.64], [2.23, 3.57, 14.14], [2.91, 1.14, 14.26], [-1.07, 6.18, 15.22], [-0.18, 3.62, 15.49], [3.9, 2.48, 16.36], [2.75, 6.18, 16.65], [0.69, 4.99, 17.66], [1.7, 2.44, 18.0], [5.66, 1.26, 18.89], [-1.41, 4.95, 19.24], [2.56, 3.73, 20.18], [3.54, 1.24, 20.43], [1.41, 0.0, 21.42], [0.42, 3.69, 21.75], [4.41, 2.53, 22.66], [5.38, 0.01, 22.93], [3.56, 6.25, 2.48], [2.58, 8.76, 2.75], [-1.4, 9.94, 3.67], [-0.41, 6.25, 4.01], [1.72, 7.48, 5.0], [0.74, 9.98, 5.25], [-3.23, 11.21, 6.18], [3.86, 7.51, 6.51], [-0.1, 8.74, 7.46], [-1.1, 11.22, 7.72], [1.07, 12.47, 8.7], [2.05, 8.77, 9.05], [-1.95, 9.94, 9.93], [-2.88, 12.44, 10.17], [1.08, 7.48, 11.2], [0.31, 9.94, 11.41], [3.32, 7.59, 12.65], [2.39, 11.18, 12.69], [0.32, 9.88, 14.01], [1.17, 7.46, 14.24], [-2.95, 12.41, 15.12], [-1.93, 9.9, 15.46], [2.05, 8.78, 16.36], [1.02, 12.43, 16.71], [-1.11, 11.2, 17.69], [-0.15, 8.75, 17.97], [3.83, 7.49, 18.87], [-3.26, 11.19, 19.22], [0.72, 9.97, 20.18], [1.71, 7.47, 20.42], [-0.42, 6.24, 21.42], [-1.41, 9.92, 21.76], [2.58, 8.76, 22.66], [3.55, 6.24, 22.93], [9.67, 6.25, 2.48], [8.69, 8.76, 2.76], [4.7, 9.94, 3.66], [5.7, 6.25, 4.0], [7.82, 7.49, 5.0], [6.84, 9.98, 5.24], [2.88, 11.21, 6.18], [9.96, 7.51, 6.55], [5.98, 8.72, 7.46], [5.02, 11.23, 7.69], [7.16, 12.44, 8.68], [8.15, 8.76, 9.04], [4.2, 9.95, 9.89], [3.21, 12.47, 10.22], [7.18, 7.42, 11.15], [6.4, 9.9, 11.38], [9.38, 7.43, 12.7], [8.34, 11.08, 12.7], [6.4, 9.89, 14.0], [7.17, 7.39, 14.22], [3.19, 12.43, 15.18], [4.18, 9.92, 15.5], [8.11, 8.71, 16.39], [7.13, 12.43, 16.71], [5.01, 11.2, 17.71], [5.96, 8.68, 17.92], [9.94, 7.48, 18.9], [2.87, 11.18, 19.25], [6.83, 9.96, 20.18], [7.81, 7.47, 20.43], [5.69, 6.24, 21.41], [4.69, 9.92, 21.74], [8.68, 8.76, 22.67], [9.66, 6.24, 22.94], [2.14, 2.19, 3.5], [1.82, 5.48, 3.82], [4.29, 4.5, 3.89], [-0.3, 1.54, 4.26], [0.33, 3.46, 5.99], [1.84, 0.52, 6.32], [2.46, 5.73, 6.43], [3.99, 2.81, 6.73], [4.55, 4.7, 8.48], [0.02, 1.77, 8.84], [2.49, 0.75, 8.89], [2.2, 4.06, 9.34], [0.71, 1.98, 11.4], [4.32, 2.94, 11.34], [0.99, 5.35, 14.92], [4.42, 2.9, 13.98], [0.68, 1.96, 14.02], [2.67, 5.71, 13.43], [2.22, 3.92, 16.37], [2.46, 0.71, 16.52], [0.0, 1.68, 16.61], [4.58, 4.72, 16.9], [3.97, 2.79, 18.66], [2.44, 5.72, 18.99], [1.82, 0.46, 19.12], [0.29, 3.43, 19.46], [-0.32, 1.53, 21.18], [4.28, 4.49, 21.52], [1.82, 5.47, 21.61], [2.13, 2.17, 21.92], [0.31, 8.41, 3.51], [-0.01, 11.72, 3.81], [2.46, 10.74, 3.89], [-2.13, 7.78, 4.25], [-1.52, 9.68, 5.96], [0.02, 6.73, 6.34], [0.62, 11.98, 6.4], [2.15, 9.03, 6.75], [2.78, 10.94, 8.46], [-1.8, 7.96, 8.82], [0.66, 7.02, 8.91], [0.33, 10.3, 9.2], [0.99, 12.13, 11.04], [-1.15, 8.25, 11.36], [2.53, 9.27, 11.36], [-1.4, 11.47, 11.54], [-1.4, 11.41, 13.83], [2.56, 9.28, 13.99], [-1.1, 8.14, 14.01], [0.97, 12.1, 14.35], [0.32, 10.28, 16.21], [0.59, 7.1, 16.59], [-1.83, 7.93, 16.59], [2.76, 10.92, 16.96], [2.13, 9.02, 18.67], [0.6, 11.95, 19.02], [-0.03, 6.73, 19.12], [-1.55, 9.67, 19.48], [-2.14, 7.77, 21.18], [2.44, 10.72, 21.54], [-0.02, 11.71, 21.62], [0.31, 8.4, 21.92], [6.42, 8.42, 3.5], [6.1, 11.72, 3.81], [8.56, 10.74, 3.89], [3.98, 7.78, 4.23], [4.59, 9.68, 5.95], [6.1, 6.73, 6.32], [6.74, 11.97, 6.38], [8.25, 9.05, 6.75], [8.9, 10.92, 8.47], [4.26, 7.92, 8.82], [6.76, 6.98, 8.89], [6.45, 10.3, 9.17], [7.08, 12.1, 11.02], [4.96, 8.18, 11.29], [8.6, 9.16, 11.39], [4.66, 11.43, 11.57], [4.67, 11.42, 13.84], [8.6, 9.19, 14.01], [4.96, 8.19, 14.04], [7.1, 12.09, 14.36], [6.42, 10.26, 16.21], [6.71, 6.93, 16.47], [4.24, 7.88, 16.55], [8.81, 10.87, 16.96], [8.22, 9.0, 18.67], [6.72, 11.95, 19.03], [6.08, 6.71, 19.09], [4.58, 9.65, 19.45], [3.96, 7.76, 21.17], [8.55, 10.72, 21.53], [6.09, 11.7, 21.61], [6.4, 8.4, 21.92], [0.24, 5.31, 11.84]]}, "run_times": ["search for forms and paths on the learned potential PET-MAD (239 atoms): 14,859 s on 16 vCPUs (AMD EPYC).", "r²SCAN relaxations of forms, paths and saddles in the DFT code, 23 runs (239 atoms): 12 to 152 s each on one H100.", "force constants on the learned potential PET-MAD, from which DFT's optimiser starts, 15 runs (239 atoms): 74 to 501 s each on 8 vCPUs (AMD EPYC, Intel Xeon).", "search for forms and paths on the learned potential PET-MAD, 18 runs (95 to 239 atoms): 3 to 813 s each on 8 vCPUs (AMD EPYC, Intel Xeon).", "r²SCAN single point, with a search for lower electronic states, in the DFT code, 7 runs (239 atoms): 60 to 77 s each on one H100.", "PBEsol stresses of the perfect crystal, for its lattice, in the DFT code (8 atoms): 54 s on 16 vCPUs (AMD EPYC).", "PBEsol single point, with a search for lower electronic states, in the DFT code, 3 runs (239 atoms): 33 to 36 s each on one H100.", "RPBE stresses of the perfect crystal, for its lattice, in the DFT code (8 atoms): 49 s on 16 vCPUs (AMD EPYC).", "RPBE single point, with a search for lower electronic states, in the DFT code, 3 runs (239 atoms): 34 to 36 s each on one H100.", "r²SCAN single point, with a search for lower electronic states, in the DFT code (240 atoms): 58 s on one H200.", "PBEsol single point, with a search for lower electronic states, in the DFT code (240 atoms): 1,038 s on 16 vCPUs (Intel Xeon).", "RPBE single point, with a search for lower electronic states, in the DFT code (240 atoms): 903 s on 16 vCPUs (Intel Xeon).", "r²SCAN relaxations of forms, paths and saddles in the DFT code, 9 runs (95 atoms): 126 to 3,234 s each on 8 vCPUs (AMD EPYC, Intel Xeon).", "r²SCAN single point, with a search for lower electronic states, in the DFT code, 5 runs (95 to 96 atoms): 314 to 640 s each on 8 vCPUs (AMD EPYC, Intel Xeon).", "PBEsol single point, with a search for lower electronic states, in the DFT code, 3 runs (95 to 96 atoms): 559 to 982 s each on 8 vCPUs (Intel Xeon).", "RPBE single point, with a search for lower electronic states, in the DFT code, 3 runs (95 to 96 atoms): 241 to 784 s each on 8 vCPUs (Intel Xeon)."]}